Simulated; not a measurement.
{"formula": "Pt3TeS8", "space_group": "R-3m", "property": "band gap", "method": {"name": "HSE06, without phonons or spin–orbit coupling, but for the values that name the coupling", "program": "dft", "known_error": "In our tests on nine compounds of Pd, Pt or Ir without moments, none an oxide, fluoride or chloride, HSE06 missed the measured gap by 0.3 eV on average, either way."}, "notes": ["HSE06's band edges were sought on its k-mesh, at points where the ground state's bands lie at or near their edges, and where its own levels pointed to a narrower gap. So a place that symmetry doesn't fix is usually taken from those bands, and is only rough.", "The change that spin–orbit coupling makes to the gap is from HSE06 made self-consistent with it.", "Coordinates of k are in the reciprocal axes of the conventional cell."], "values": {"band_gap_eV": 0.69, "gap_type": "indirect", "valence_top_at": "near k = (0.25, 0.5, 0.5)", "conduction_bottom_at": "zone-boundary point k = (0, 0.5, 1)", "least_direct_gap_eV": 0.72, "least_direct_gap_at": "zone-boundary point k = (0, 0.5, 1)", "band_gap_with_spin_orbit_eV": 0.74, "gap_type_with_spin_orbit": "indirect, but nearly direct", "least_direct_gap_with_spin_orbit_eV": 0.77}, "structure": {"cell": {"a": 7.125, "c": 17.162}, "sites": [["Pt", "9d", 0.5, 0, 0.5], ["Te", "3b", 0, 0, 0.5], ["S", "6c", 0, 0, 0.2389], ["S", "18h", 0.1519, 0.8481, 0.0866]], "relaxed_in": "r²SCAN+rVV10", "starting_structure": "a calculated one from the Alexandria database"}, "ground_state": {"method": "r²SCAN+rVV10", "program": "dft", "energy_above_hull_meV_per_atom": 78, "band_gap_eV": 0.26, "band_gap_with_spin_orbit_eV": 0.3, "magnetic_order": "none"}, "notes_on_the_results": {"notes": ["The coupling changes the ground state's gap by at most a third, and on average narrows its direct gaps by under a third of the least one, so the bands are taken not to be inverted by it.", "The remaining notes are on the crystal's structure and ground state.", "The crystal's relaxation began in space group C2/m with 12 atoms in the primitive cell, and ended within 0.03 Å of the higher symmetry of space group R-3m."]}, "run_times": {"this_property": ["HSE06 single point with band energies, 6 runs (12 atoms): from 21 s (3×3×3 k-mesh, bands at 7 k-points) to 39 s (4×4×4 k-mesh, bands at 3 k-points) on 16 vCPUs (AMD EPYC), summing to 2.9 min.", "HSE06 single point, 3 runs (12 atoms): from 11 s (3×3×3 k-mesh) to 37 s (4×4×4 k-mesh) on 16 vCPUs (AMD EPYC), summing to 62 s.", "HSE06+SOC single point with band energies, 2 runs (12 atoms, 48 k-points): 96 s (bands at 1 k-point) and 2.2 min (bands at 5 k-points) on 32 vCPUs (AMD EPYC).", "Together these used 3.1 vCPU-hours."]}}